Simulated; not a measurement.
{"formula": "Ca3Ga2N4", "space_group": "C2/c", "property": "vacancy", "of": {"defect": "N vacancy", "site": ["N", "8f", 0.158, 0.0812, 0.568], "charge": 0}, "method": {"name": "r²SCAN supercell, relaxed in a fixed cell", "program": "dft", "known_error": "In 25 pure metals the vacancy's energy was 0.3 eV from the measured one on average and up to 1.1 eV off, and five vacancies other than O's in compounds with a gap were 0.2 to 1.1 eV too low; no alloy or metallic compound was checked, and of magnetic compounds only two oxides, whose O vacancies were 0.3 and 0.9 eV too high."}, "notes": ["It is in a supercell of 72 atoms that repeats every 10.0 Å.", "In the compound the chemical potential of N is at most its element's, and wherever it is lower, the vacancy costs less by as much.", "Only the neutral defect was calculated, though in a crystal with a gap a charged one may cost less.", "An element's sites are numbered in the order in which the structure lists them.", "The remaining notes are on the crystal's structure and ground state.", "The gap in r²SCAN is typically 20 to 30% too narrow, by our tests."], "structure": {"cell": {"a": 10.628, "b": 8.321, "c": 5.553, "beta": 91.19}, "sites": [["Ca", "4e", 0, 0.1016, 0.25], ["Ca", "8f", 0.1163, 0.3647, 0.5449], ["Ga", "8f", 0.203, 0.1192, 0.9054], ["N", "8f", 0.1178, 0.325, 0.0185], ["N", "8f", 0.158, 0.0812, 0.568]], "relaxed_in": "r²SCAN", "starting_structure": "a measured one from the Crystallography Open Database"}, "values": {"formation_energy_with_its_atom_put_in_its_element_eV": 3.27, "the_same_with_no_atom_moved_eV": 3.51, "element_as": "N₂ molecules", "change_of_net_moment_muB": 1.0}, "ground_state": {"method": "r²SCAN", "program": "dft", "energy_above_hull_meV_per_atom": 0, "magnetic_order": "none"}, "notes_on_the_results": {"notes": ["Of the sites that DFT relaxed, the cheapest is N2.", "Relaxing moves the nearest atoms: 2 Ga by 0.06 Å inwards on average.", "The crystal's gap in r²SCAN is 2.56 eV, and the vacancy leaves 1.0 electrons in it, about 1.7 eV above the valence band. Its empty levels lie down to about 0.2 eV under the conduction band, and further filled levels lie up to about 0.2 eV above the valence band.", "A learned potential (PET-OMat) gave DFT its first guesses, and found no other low minimum by pushing the atoms around this vacancy. Also relaxed: N1, 0.19 eV higher (its largest move is Ca's 0.20 Å and its highest filled level lies about 1.9 eV above the valence band)."]}, "run_times": {"this_property": ["The learned potential PET-OMat, relaxations of a supercell with a vacancy (71 atoms, 2 defect positions): 37 s on 16 vCPUs (AMD EPYC).", "r²SCAN relaxation in a fixed cell, 3 runs (8 k-points): from 27 s (71 atoms, 6 steps) to 41 s (71 atoms, 7 steps) on 16 vCPUs, summing to 99 s.", "r²SCAN relaxation in a fixed cell, 2 runs (71 atoms, 8 k-points, spin-polarised): 5 s (5 steps) and 7 s (4 steps) on one H100 GPU.", "r²SCAN single point, 6 runs: from 4 s (18 atoms, 32 k-points) to 3.2 min (71 atoms, 8 k-points, spin-polarised) on 4 vCPUs, summing to 9.7 min.", "r²SCAN single point, 3 runs (71 atoms, spin-polarised): from 4 s (8 k-points) to 5 s (16 k-points) on one H100 GPU, summing to 13 s.", "Together these used 75 vCPU-minutes and 26 s of an H100.", "Its runs, timed or not, include those on the perfect crystal, but not any shared ones behind its element's energy."]}}